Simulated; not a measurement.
{"formula": "SnS2", "space_group": "P6_3mc", "property": "point defect", "of": {"defect": "S vacancy", "site": ["S", "2a", 0, 0, 0.1227]}, "method": {"name": "r²SCAN+rVV10 supercell at one k-point, searched from several starting structures in PBEsol, corrected for its size, and set against HSE06's band edges", "program": "VASP 6.6.1, with our DFT code for the band edges and the permittivity, and pydefect 0.10.1 for the correction", "known_error": "Seven anion vacancies' levels were 0.6 eV from measured ones on average; formation energies were 0.5 eV off for Schottky and Frenkel pairs, nearly all in halides, and a like calculation of neutral oxygen vacancies was 0.8 eV off."}, "notes": ["The remaining notes are on the crystal's structure and ground state.", "The gap in r²SCAN+rVV10 is typically 20 to 30% too narrow, by our tests."], "caution": "Some of these results are doubtful; see the notes after them.", "values": {"host_band_gap_eV": 2.15, "stable_charges": [2, 1, 0], "further_charges_may_be_stable": true, "transition_levels": [{"charges": "+2/+1", "above_valence_band_eV": 1.22, "below_conduction_band_eV": 0.93}, {"charges": "+1/0", "above_valence_band_eV": 1.34, "below_conduction_band_eV": 0.81}], "formation_energy_with_fermi_level_at_valence_band_top_eV": {"+2": -1.01, "+1": 0.21, "0": 1.55}, "formation_energy_with_fermi_level_in_mid_gap_eV": 1.14, "growth_for_these_energies": {"favours_the_defect": "most", "chemical_potentials_from_elements_at_0_K_eV": {"S": -0.52}, "in_equilibrium_with": ["solid Sn₂S₃ from the Materials Project"]}, "opposite_growth": {"chemical_potentials_from_elements_at_0_K_eV": {"S": 0.0}, "in_equilibrium_with": ["elemental S"], "adds_to_formation_energy_eV": 0.52}, "unpaired_electrons": {"+2": 0, "+1": 1, "0": 0}, "capture_of_a_carrier": {"charge_before": 1, "captures": "hole", "zero_phonon_line_eV": 1.22, "relaxation_energy_eV": 0.66, "mean_phonon_energy_meV": 22, "huang_rhys_factor": 29.8, "classical_barrier_to_nonradiative_capture_eV": 0.12, "emission_peak_if_radiative_eV": 0.56, "emission_width_at_300_K_eV": 0.45}}, "structure": {"cell": {"a": 3.661, "c": 11.943}, "sites": [["Sn", "2b", "1/3", "2/3", 0], ["S", "2a", 0, 0, 0.1227], ["S", "2b", "1/3", "2/3", 0.3774]], "relaxed_in": "r²SCAN+rVV10", "starting_structure": "a calculated one from the Materials Project"}, "ground_state": {"method": "r²SCAN+rVV10", "program": "our DFT code", "energy_above_hull_meV_per_atom": 0, "magnetic_order": "none"}, "notes_on_the_results": {"notes": ["Charges from +2 to 0 were calculated, in a supercell of 54 atoms whose images lie 11.0 Å apart. There, at one mean-value k-point, away from Γ, VASP relaxed eight defect structures with PBEsol, and then, with r²SCAN+rVV10, the best at each charge that the defect held. A relaxation stops, often at its first step in the second functional, once it is predicted to gain under 4 meV more in the first or 8 meV in the second, and that gain is counted. One that runs out of steps may have up to 50 meV left. The size correction (after Kumagai and Oba) uses a static permittivity of 5.5 to 16.8 by axis. Of two sites it is on the one that is lowest at a charge of +2, by 0.01 eV in PBEsol. Its other charges were started only there, and on another site its levels may differ.", "Aligned by the mean electrostatic potential, HSE06's valence-band top lies 0.39 eV below r²SCAN+rVV10's, and its conduction-band bottom 0.19 eV above r²SCAN+rVV10's, whose gap is 1.57 eV with the supercell's settings. These values leave out spin–orbit coupling, which hardly changes the ground state's gap. Unless it is said below, a deep level stays put while those edges move, so its depth changes by that edge's shift.", "At a charge of +2, its 3 nearest Sn (at first 2.57 Å away) move about 0.25 Å outwards. At a charge of +1, with one unpaired electron and 64% of the atoms' spin on one Sn and two S, its 3 nearest Sn (at first 2.57 Å away) move by up to 0.3 Å outwards and 0.1 Å inwards. At a charge of 0, its 3 nearest Sn (at first 2.57 Å away) move by up to 0.3 Å outwards and 0.4 Å inwards.", "At a charge of +1 the defect can capture a hole from the valence-band top, which frees 1.22 eV. The atoms then move, by 5.2 amu^½ Å in mass-weighted distance, and give 0.66 eV to phonons, so the emission peaks at 0.56 eV. Of that relaxation, 0.11 eV is the correction for the cell's size, mostly for the ions' polarisation beyond it. The motion and its forces are only those within the cell. By the forces that set off that motion, the phonons' mean energy is 22 meV, and so the Huang–Rhys factor is 30. That makes the band 0.28 eV wide at half its height in the cold, and 0.45 eV at 300 K. The two states' parabolas cross 0.12 eV up, which is the classical barrier to capture without light. Any error in HSE06's gap passes into these energies. Stiff modes rule the phonons' mean energy, so the Huang–Rhys factor is a lower bound. In our tests in GaN, this method's emission peaks were 0.15 to 0.9 eV too low.", "No run was made at a negative charge, since the search stops where PBEsol shows no level of the defect's own for more electrons, so such a state isn't ruled out.", "With the Fermi level at the valence-band top, Sn on S's site and a distant vacancy of Sn together cost 2.9 eV less, so there this vacancy may turn into such a pair.", "With the Fermi level less than 0.50 eV above the valence-band top its energy is below zero, so it would form until it had pushed the Fermi level back.", "The charge +1 is stable by only 0.06 eV, which is within this method's error, so it may not be stable at all."]}, "run_times": {"this_property": ["Our DFT code, r²SCAN single point, 2 runs (6 atoms): 9 s (98 k-points) and 13 s (400 k-points) on 4 vCPUs (Intel Xeon).", "Our DFT code, r²SCAN single point with band energies, 4 runs (6 atoms): from 7 s (192 k-points, bands at 4 k-points) to 19 s (98 k-points, bands at 64 k-points) on 4 vCPUs, summing to 45 s.", "Our DFT code, HSE06 single point with band energies (6 atoms, 98 k-points, bands at 4 k-points): 38 s on 16 vCPUs (AMD EPYC).", "Our DFT code, r²SCAN DFPT Γ-point phonons, permittivity and Born charges with their ground state (6 atoms, 192 k-points, further k-points of its own for the field's response): 18 s on 16 vCPUs (AMD EPYC).", "pydefect, finite-size charge corrections, 9 runs: 2 to 3 s each on 4 vCPUs, summing to 19 s.", "Its runs, timed or not, include those on the perfect crystal, and any on an element, but not those behind its hull of competing phases."]}}